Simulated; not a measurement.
{"formula": "CoRh6Ir", "space_group": "P4/mmm", "property": "Mössbauer parameters", "of": {"nucleus": "193Ir"}, "method": {"name": "r²SCAN", "program": "dft", "known_error": "These runs use the DFT code's usual PAW data, as the ground state did."}, "notes": ["The hyperfine field rests on the calculated magnetic order, leaves out its orbital and dipolar parts, which can be as large, and isn't given as a value. It has hardly been tested at this nucleus, and may be several times off.", "Spin–orbit coupling is left out, which can move the gradients at and beside Ir. In our tests it moved some heavy elements' by next to nothing, and Bi's in Bi₂Se₃ by over half.", "The gradients are those of the magnetic state, whose order, uneven filling of the orbitals or slight distortion can give a site a gradient or an asymmetry that the structure's symmetry forbids.", "The remaining notes are on the crystal's structure and ground state.", "r²SCAN puts the magnetic metals Cr, Fe and Co too low in energy beside many of their compounds, so one that has been made can seem unstable, most of all where that element is among its competing phases.", "A non-collinear magnetic order, of which none was calculated, may be lower.", "r²SCAN can give a metal moments that are too large, or that the real one lacks, and can choose the wrong order."], "structure": {"cell": {"a": 5.357, "c": 3.771}, "sites": [["Co", "1a", 0, 0, 0], ["Rh", "2f", 0, 0.5, 0], ["Rh", "4k", 0.2486, 0.2486, 0.5], ["Ir", "1c", 0.5, 0.5, 0]], "relaxed_in": "r²SCAN", "starting_structure": "a calculated one from the Alexandria database"}, "values": {"sites": {"Ir": {"isomer_shift_mm_per_s": 0.82, "quadrupole_splitting_mm_per_s": 0.42, "Vzz_1e21_V_per_m2": 2.74, "asymmetry": 0, "Vzz_axis": "along c", "contact_hyperfine_field_T": null}}}, "ground_state": {"method": "r²SCAN", "program": "dft", "energy_above_hull_meV_per_atom": 21, "magnetic_order": "antiferromagnetic"}, "notes_on_the_results": {"notes": ["The parameters are for atoms at rest. Velocities are for the γ ray of 73 keV. The splitting has the sign of eQVzz, for the ground level's tabulated quadrupole moment Q of +751 mb (Stone, IAEA, INDC(NDS)-0833, 2021).", "At Ir, a coarser mesh of k-points changes the quadrupole splitting by 0.05 mm/s.", "At Ir the calculation gives a contact hyperfine field of zero.", "By Löwdin's projections in the DFT code, Ir's d orbitals hold 7.80 electrons, and dxy + dx²−y² − (dxz + dyz)/2 − dz² is +0.01, with z along the axis of Vzz. These counts move charge from anions to cations, so they compare only between sites with like neighbours, and to about 0.03 electron. A positive imbalance makes Vzz more positive, but uneven p orbitals, which aren't counted, often outweigh it.", "The isomer shift is against Ir metal, from the density at the nucleus by a straight line that is fitted to the measured shifts of 7 sites. So few sites make the known error itself unsure, and five of them are complex ions, which we calculated in salts of our own choice."]}, "run_times": {"this_property": ["r²SCAN single point with electric field gradients (16 atoms, 882 k-points, spin-polarised): 70 s on 16 vCPUs (Intel Xeon).", "r²SCAN single point with electric field gradients on a coarser k-mesh as a check (16 atoms, 400 k-points, spin-polarised): 2.8 min on 4 vCPUs (Intel Xeon).", "r²SCAN single point (16 atoms, 400 k-points, spin-polarised): 67 s on 16 vCPUs (AMD EPYC).", "Together these used 48 vCPU-minutes."]}}